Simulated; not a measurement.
{"formula": "CeP2", "space_group": "P2_1/c", "property": "Bader charges", "method": {"name": "r²SCAN, with Bader's analysis of the density", "program": "our DFT code", "known_error": "In our tests on over 100 crystals, our DFT code's and VASP's mean charges of an element differed by 0.01 e in the median, and by about 0.3 e at most, in perchlorates, where our DFT code's match a calculation with all the electrons."}, "notes": ["Sites are numbered by element in the order of the structure's list, and are given only where an element's atoms differ by 0.05 e or more.", "A Bader charge is not an oxidation state: in a salt it's usually smaller, and in an alloy it also counts how the atoms share the space.", "Our own script averages the atoms' charges, and gives any maximum of the density on a bond between two like atoms of a non-metal or metalloid to those atoms.", "Electrons between the atoms, as in an electride, count as an atom's unless the density has a maximum there.", "The remaining notes are on the crystal's structure and ground state.", "r²SCAN leaves the 4f electron of trivalent Ce at the Fermi level, which can make an insulator a metal. A partly filled 4f shell has several states in r²SCAN, and a calculation can end in one that is up to 0.1 eV per atom above the lowest.", "r²SCAN can give a metal moments that are too large, or that the real one lacks, and can choose the wrong order."], "caution": "The crystal's structure or ground state is in some doubt; see the notes after the results.", "values": {"mean_charges_e": {"Ce": 1.63, "P": -0.81}, "charges_of_unlike_sites_e": {"P1": -0.61, "P2": -1.01}, "mean_basin_volumes_Å3": {"Ce": 20.2, "P": 22.6}}, "structure": {"cell": {"a": 4.082, "b": 6.567, "c": 10.144, "beta": 105.96}, "sites": [["Ce", "4e", 0.0798, 0.1837, 0.3598], ["P", "4e", 0.307, 0.6223, 0.4526], ["P", "4e", 0.4672, 0.1606, 0.6648]], "relaxed_in": "r²SCAN", "starting_structure": "a calculated one from the Materials Project"}, "ground_state": {"method": "r²SCAN", "program": "our DFT code", "energy_above_hull_meV_per_atom": 1, "magnetic_order": "ferromagnetic", "kind_of_order_is_decided_in_this_method": false}, "notes_on_the_results": {"notes": ["The remaining notes are on the crystal's structure and ground state.", "The magnetic order is undecided, since the lowest states are too close to rank with confidence."]}, "run_times": {"this_property": ["Our DFT code, r²SCAN single point with Bader charges (12 atoms, 384 k-points, spin-polarised): 8.6 min on 16 vCPUs (AMD EPYC)."]}}